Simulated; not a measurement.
{"formula": "C12H18N8O2", "space_group": "P-1", "property": "relaxed structure and formation energy", "method": {"name": "r²SCAN+rVV10", "program": "dft", "known_error": "On molecular and organic crystals with hydrogen in our tests, none with a Hubbard U, it put 14 formation energies 0.1 eV per atom below their measured enthalpies, and made volumes 5% too small, on average. Its competing phases and elements may have used any of our builds. Put on one zero, their energies agreed within 0.13 meV per atom in nine of ten, but about one magnetic run in fifty ended in another state."}, "notes": ["The hull is built from a list of measured and predicted phases of these elements, in the same method. Most of those were relaxed by a learned potential and then loosely by DFT, which in a few left the potential's cell as it was.", "The formation energy leaves out zero-point energy, which matters with so much hydrogen, and in our tests those of compounds rich in N–H bonds lay 0.06 to 0.19 eV per atom below their measured enthalpies.", "The cohesive energy is relative to free atoms, and not to free molecules.", "An organic compound can lie far above the hull and still keep, since its bonds change only over high barriers.", "The groups are judged by their atoms' distances, and leave out bonds to metals.", "A label such as C1 counts that element's sites, in the structure's order.", "The formation energy is relative to graphite, H₂ molecules, O₂ molecules and N₂ molecules.", "Our list of phases has no other structure of this formula, so none was compared.", "In a crystal of molecules, the gap in r²SCAN+rVV10 was typically 35 to 45% narrower than by G₀W₀ in our tests."], "structure": {"cell": {"a": 7.532, "b": 7.278, "c": 7.849, "alpha": 97.68, "beta": 108.3, "gamma": 113.17}, "sites": [["C", "2i", 0.0312, 0.3854, 0.2579], ["C", "2i", 0.0492, 0.302, 0.0902], ["C", "2i", 0.0733, 0.0738, 0.5989], ["C", "2i", 0.1185, 0.7848, 0.0848], ["C", "2i", 0.2453, 0.3184, 0.1053], ["C", "2i", 0.3033, 0.1257, 0.6532], ["H", "2i", 0.0274, 1.0036, 0.7031], ["H", "2i", 0.0587, 0.2182, 0.6155], ["H", "2i", 0.1666, 0.5702, 0.6327], ["H", "2i", 0.2826, 0.6847, 0.8732], ["H", "2i", 0.3275, 0.3242, 0.4814], ["H", "2i", 0.3251, -0.0138, 0.6516], ["H", "2i", 0.3492, 0.1096, 0.4034], ["H", "2i", 0.3986, 0.2361, 0.7934], ["H", "2i", 0.4495, 0.6923, 0.4185], ["O", "2i", 0.1899, 0.4682, 0.4141], ["N", "2i", 0.1535, 0.6267, 0.7521], ["N", "2i", 0.2596, 0.8553, 0.2311], ["N", "2i", 0.3885, 0.2238, 0.522], ["N", "2i", 0.4107, 0.3331, 0.1253]], "relaxed_in": "r²SCAN+rVV10", "before_relaxation": {"source": "a measured one from the Crystallography Open Database", "space_group": "P-1", "cell": {"a": 7.491, "b": 7.545, "c": 7.998, "alpha": 99.42, "beta": 107.12, "gamma": 112.86}, "sites": [["C", "2i", 0.0328, 0.385, 0.2557], ["C", "2i", 0.0486, 0.3014, 0.0904], ["C", "2i", 0.0744, 0.0626, 0.5923], ["C", "2i", 0.1198, 0.7848, 0.0826], ["C", "2i", 0.2441, 0.3126, 0.1018], ["C", "2i", 0.3022, 0.1408, 0.6502], ["H", "2i", 0.0342, 0.9858, 0.6742], ["H", "2i", 0.05, 0.1806, 0.6198], ["H", "2i", 0.16, 0.574, 0.641], ["H", "2i", 0.254, 0.668, 0.85], ["H", "2i", 0.333, 0.303, 0.478], ["H", "2i", 0.3373, 0.0308, 0.6667], ["H", "2i", 0.355, 0.122, 0.415], ["H", "2i", 0.3725, 0.2465, 0.7703], ["H", "2i", 0.465, 0.697, 0.428], ["O", "2i", 0.1909, 0.4655, 0.4081], ["N", "2i", 0.15, 0.6238, 0.7498], ["N", "2i", 0.2579, 0.8558, 0.2254], ["N", "2i", 0.3873, 0.2264, 0.5194], ["N", "2i", 0.4047, 0.3219, 0.1162]]}}, "values": {"formation_energy_eV_per_atom": -0.183, "energy_above_hull_meV_per_atom": 170, "cohesive_energy_eV_per_atom": 4.65, "band_gap_eV": 4.08, "gap_is_direct": false, "least_direct_gap_eV": 4.14, "density_g_per_cm3": 1.42, "volume_Å3_per_atom": 8.97, "magnetic_order": "none", "covalent_groups_of_non_metals_per_formula_unit": {"C4H2N3O": 2, "C4H14N2": 1}, "dimensions_of_bonding": 0, "is_polar": false, "nearest_neighbours_Å": {"H–N": 1.01, "C–H": 1.09, "C–N": 1.16, "C–O": 1.27, "C–C": 1.39}, "neighbours": {"C1": "1 O at 1.27 Å, 1 N at 1.34 Å and 1 C at 1.44 Å", "C2": "3 C (1 at 1.39, 1 at 1.40 and 1 at 1.44 Å)", "C3": "2 H at 1.09 Å (106° apart) and 2 C at 1.52 and 1.53 Å (C–C–C 114°)", "C4 and C5": "1 N at 1.16 to 1.17 Å and 1 C at 1.39 to 1.40 Å (N–C–C 177 to 179°)", "C6": "2 H at 1.09 Å (109° apart), 1 N at 1.49 Å and 1 C at 1.52 Å (N–C–C 112°)", "H1, H2, H6 and H8": "1 C at 1.09 Å", "H3, H5 and H9": "1 N at 1.02 to 1.04 Å, facing 1 O at 1.76 to 1.98 Å (N–H···O 149 to 180°)", "H4": "1 N at 1.01 Å, facing 1 N at 2.36 Å (N–H···N 120°)", "H7": "1 N at 1.04 Å, facing 1 N at 1.87 Å (N–H···N 164°)", "O": "1 C at 1.27 Å", "N1": "2 H at 1.01 and 1.02 Å (117° apart) and 1 C at 1.34 Å", "N2 and N4": "1 C at 1.16 to 1.17 Å", "N3": "3 H (1 at 1.03 and 2 at 1.04 Å) and 1 C at 1.49 Å"}, "lowest_mixture_of_other_formulas": [{"formula": "NH3", "space_group": "P2_13", "share_of_atoms": 0.3, "formation_energy_eV_per_atom": -0.365, "structure_is_from": "the Materials Project"}, {"formula": "NH4CH2O2N", "space_group": "Ibam", "share_of_atoms": 0.275, "formation_energy_eV_per_atom": -0.731, "structure_is_from": "the Materials Project"}, {"formula": "C", "share_of_atoms": 0.237}, {"formula": "C3H6N6", "space_group": "P2_1/c", "share_of_atoms": 0.188, "formation_energy_eV_per_atom": -0.23}], "energy_above_that_mixture_meV_per_atom": 170}, "measured": ["Measured at 123 K: a = 7.491 Å, b = 7.545 Å, c = 7.998 Å, α = 99.42°, β = 107.12° and γ = 112.86° (Turner and Batten, Crystal Growth & Design, 2010; COD 4502245). The relaxed volume is 5.0% smaller. In the measured cell, the relaxed fractional coordinates put every atom but H within 0.13 Å of its measured place, and every H within 0.31 Å. A measured place of H is often rough, above all where it was found with X-rays, which hardly see H and put it too near the atom that it is bonded to.", "Measured: volume 9.44 Å³/atom (123 K, diffraction)."], "notes_on_the_results": {"notes": ["DFT reaches this structure both by itself and after a learned potential has taken the relaxation's first steps. No distortion of lower symmetry was looked for, except any that an order of spins or orbitals brings, so the crystal may be unstable against one.", "The strongest bonds, judged by their lengths, form separate C₄H₁₄N₂ and C₄H₂ON₃ groups, and the shortest contact between those is H–O at 1.76 Å. Between atoms other than H it is O–N at 2.80 Å.", "No moments survive from a start with parallel spins.", "The band gap is indirect, from a point near k = (−0.3, 0.17, 0.43) to the zone-boundary point k = (0, 0.5, −0.5). The least direct gap lies at a point near k = (0.1, −0.14, 0.42). Here k is in the reciprocal axes of the conventional cell."]}, "run_times": {"relaxation_and_ground_state": ["The learned potential PET-MAD, first guess at the structure, which DFT may not use (40 atoms): 30 s on 4 vCPUs (AMD EPYC).", "r²SCAN+rVV10 single point, 2 runs (40 atoms, 3×3×3 k-mesh, spin-polarised): 10 to 11 s each on 16 vCPUs (AMD EPYC).", "r²SCAN+rVV10 relaxation, 4 runs (40 atoms): from 10 s (3×3×3 k-mesh, 9 steps) to 27 s (3×3×3 k-mesh, 13 steps) on 16 vCPUs (AMD EPYC), summing to 72 s.", "r²SCAN+rVV10 single point with band energies, 3 runs (40 atoms, 36 k-points): from 9 s (bands at 45 k-points) to 14 s (bands at 126 k-points) on 16 vCPUs (AMD EPYC), summing to 33 s.", "Together these used 36 vCPU-minutes."]}}